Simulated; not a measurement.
{"formula": "Sr2AgZn", "space_group": "P4/mmm", "property": "optical response and colour of a metal", "method": {"name": "r²SCAN", "program": "dft", "known_error": "In our tests on 21 metals, its reflectance near 633 nm missed the measured one by 4 percentage points in the median, but by 19 to 28 in copper, TiN and AuAl₂, and in an earlier test by 38 in VN."}, "notes": ["The spectrum is that of independent particles, without local fields or spin–orbit coupling. The free electrons' damping isn't calculated, but taken as 0.1 eV. The transitions between bands are smeared by 0.1 eV, and their lifetimes, which would smooth peaks and dips, are left out.", "A reflectance is a flat surface's at normal incidence, and the colour is that of its mirror reflection in daylight. They and ε are means over polarisations. The film is free-standing and has that mean ε, and the sunlight is AM1.5G. The sphere is far smaller than the wavelength, and a value for a range is a mean over photon energy. The dip is the lowest clear local minimum from 390 to 750 nm, and its place is only rough.", "r²SCAN puts the filled d bands of Ag too high, so any transitions from them begin too low, in a true metal by some tenths of an eV.", "The lowest plasmon is taken as the first energy at which ε₁ rises through zero with an ε₂ under 2, or under 5 if that zero is sharp. The strongest peak of energy loss can lie far higher."], "caution": "The crystal's structure or ground state is in some doubt; see the notes after the results.", "structure": {"cell": {"a": 3.891, "c": 7.784}, "sites": [["Sr", "2g", 0, 0, 0.2531], ["Ag", "1c", 0.5, 0.5, 0], ["Zn", "1d", 0.5, 0.5, 0.5]], "relaxed_in": "r²SCAN", "starting_structure": "a calculated one from the Alexandria database"}, "values": {"unscreened_plasma_energy_of_free_electrons_eV": 5.06, "least_unscreened_plasma_energy_over_polarisations_eV": 4.99, "polarisation_of_plasmon_and_onset": "none, as they are those of the mean ε", "lowest_plasmon_eV": 7.19, "interband_onset_eV": null, "reflectance_percent": {"450 nm": 48, "550 nm": 43, "633 nm": 58, "650 nm": 60}, "permittivity_at_633_nm": {"ε1": -4.9, "ε2": 5.9}, "dip_in_reflectance": {"wavelength_nm": 520, "reflectance_percent": 41}, "interband_ε2": {"0.5 eV": 41, "0.75 eV": 31, "1 eV": 19, "1.25 eV": 8.5, "1.5 eV": 5.6, "2 eV": 5.5, "3 eV": 6.2, "5 eV": 4.1}, "plasmonic_quality_−ε1/ε2_at_633_nm": 0.82, "colour_CIELAB": {"L*": 73, "a*": 11, "b*": -2, "C*": 11}, "sunlight_absorbed_by_an_opaque_piece_percent": 34, "daylight_through_a_10_nm_film_percent": 51, "width_of_hyperbolic_range_eV": 0.0, "absorption_of_a_small_sphere_in_water_um2_per_um3": {"400 to 700 nm": 37, "700 to 1350 nm": 7.7}, "mean_interband_ε2_from_800_to_2500_nm": 20}, "ground_state": {"method": "r²SCAN", "program": "dft", "energy_above_hull_meV_per_atom": 54, "magnetic_order": "none"}, "notes_on_the_results": {"notes": ["The free electrons' plasma energy is 5.06 eV (5.0 across c and 5.2 along c). The mean ε₁ first rises through zero at 4.39 eV, but with an ε₂ of 2.9 that is too damped to count as a plasmon. With such a loss a zero counts only if its width is under a fifth of its energy, and this one's width is 1.41 eV. The lowest zero that is sharp, or has little loss, is the plasmon at 7.19 eV. By axis, the lowest plasmons are: 4.37 eV across c and 6.72 eV along c.", "Up to 8 eV, the mean ε₂ of the transitions between bands has local peaks of 8.2 at 2.6 eV and 4.5 at 4.8 eV. It is already over 1 at 0.3 eV, the lowest energy that is looked at, so no onset is given. A clear window, in which it stays under 1 just above the plasmon, is looked for only where the plasmon lies under 5 eV.", "At 633 nm, depending on the polarisation, it reflects 56% across c and 61% along c, a contrast of 4 points by the unrounded values.", "Between 0.5 and 5 eV, a small sphere of it in water absorbs with its most prominent peak at 3.70 eV, where its cross-section for each volume is 95 μm² per μm³ and ε is −2.3 + 3.2i for the polarisation that absorbs most. The sphere's plasmon needs ε₁ near −3.5 and a small ε₂.", "From 6.72 eV to 7.14 eV, ε₁ is negative for one polarisation and positive for another, and that is the widest of several such stretches. But to count as hyperbolic it has to be larger in size than ε₂ in both, and no such range is 0.05 eV wide. Within that stretch it comes nearest at 6.92 eV, where ε is −0.19 + 1.7i across c and 0.11 + 1.9i along c.", "The remaining notes are on the crystal's structure and ground state.", "Another structure of this formula, one from OQMD in space group Amm2, lies 50 meV per atom below the crystal."]}, "run_times": {"this_property": ["r²SCAN single point with independent-particle optics (4 atoms, 486 k-points, 70 bands, k·p interpolation between the k-points): 21 s on 4 vCPUs (AMD EPYC)."]}}